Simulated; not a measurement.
{"formula": "LaMgInTe3", "space_group": "Cmcm", "property": "lattice thermal conductivity", "of": {"temperature_K": 300}, "method": {"name": "harmonic phonons by finite displacements in r²SCAN+rVV10", "program": "Our DFT code for the forces and phonopy 4.13 for the interpolation, with our own scripts for the force constants and sums", "known_error": "In our tests of r²SCAN, 11 of 136 crystals with a measured structure had an imaginary mode, and in 7 crystals whose lowest mode was at 20i to 73i cm⁻¹, VASP's lay within 9 cm⁻¹ of it."}, "notes": ["Wavevectors q are in the reciprocal axes of the conventional cell. After ≡ comes the shortest equivalent one.", "The values leave out spin–orbit coupling.", "The remaining notes are on the crystal's structure and ground state.", "The gap in r²SCAN+rVV10 is typically 20 to 30% too narrow, by our tests."], "caution": "Some of these results are doubtful; see the notes after them.", "values": {"conductivity_W_per_m_K": null}, "structure": {"cell": {"a": 4.605, "b": 14.838, "c": 12.222}, "sites": [["La", "4a", 0, 0, 0], ["Mg", "4c", 0, 0.4668, 0.25], ["In", "4c", 0, 0.758, 0.25], ["Te", "4c", 0, 0.0789, 0.25], ["Te", "8f", 0, 0.3583, 0.0663]], "relaxed_in": "r²SCAN+rVV10", "starting_structure": "a calculated one from the Open Quantum Materials Database"}, "ground_state": {"method": "r²SCAN+rVV10", "program": "our DFT code", "energy_above_hull_meV_per_atom": 130, "magnetic_order": "none"}, "notes_on_the_results": {"notes": ["No conductivity was calculated, since the Boltzmann equation needs every phonon to be real.", "There are imaginary modes at 1 of the 6 wavevectors that were calculated. The lowest calculated mode is 16i cm⁻¹ at the zone-boundary point q = (1, 0, 0) ≡ (0, 1, 0). It has 43% of its kinetic energy on In, 41% on Te and 15% on La, and moves the atoms mostly along c. In moves furthest. So the crystal would probably distort at 0 K, unless zero-point motion prevents it. Heat can make such a structure stable, which harmonic phonons can't show."]}, "run_times": {"this_property": ["Our DFT code, r²SCAN+rVV10 single point, 55 runs: from 11 s (12 atoms, 64 k-points) to 62 s (24 atoms, 32 k-points) on 16 vCPUs, summing to 26 min.", "Our DFT code, r²SCAN DFPT permittivity and Born charges with their ground state (12 atoms, 48 k-points, further k-points of its own for the field's response): 33 s on 16 vCPUs (AMD EPYC).", "phonopy, phonon spectrum and thermal properties from given force constants (12 atoms): 2 s on 4 vCPUs (AMD EPYC).", "phonopy, phonon density of states from given force constants (12 atoms): 2 s on 4 vCPUs (AMD EPYC).", "Together these used 7.0 vCPU-hours."]}}